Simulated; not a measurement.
{"formula": "C7H4CuN4O3", "space_group": "P-1", "property": "band gap", "method": {"name": "HSE06, without phonons or spin–orbit coupling", "program": "dft", "known_error": "In our tests on nine magnetic oxides of copper, HSE06's gap was always wider than the measured one, by 1.4 eV on average."}, "notes": ["The least direct gap is taken within one spin.", "Coordinates of k are in the reciprocal axes of the conventional cell.", "The remaining notes are on the crystal's structure and ground state.", "r²SCAN+rVV10 can choose the wrong magnetic order, or give one to a crystal that really has none."], "caution": "The crystal's structure or ground state is in some doubt; see the notes after the results.", "values": {"band_gap_eV": 2.49, "gap_type": "indirect, but nearly direct", "valence_top_at": "zone-boundary point k = (0, 0.5, −0.5)", "conduction_bottom_at": "Γ", "least_direct_gap_eV": 2.51, "least_direct_gap_at": "zone-boundary point k = (0, 0.5, −0.5)", "sizes_of_the_largest_moments_within_atomic_spheres_μB": {"Cu": 0.79}}, "structure": {"cell": {"a": 6.629, "b": 8.549, "c": 8.308, "alpha": 112.26, "beta": 96.2, "gamma": 107.62}, "sites": [["Cu", "2i", 0.0923, 0.0737, 0.2385], ["C", "2i", 0.1289, 0.338, 0.8695], ["C", "2i", 0.2458, 0.5741, 0.7768], ["C", "2i", 0.2392, 0.5218, 0.9174], ["C", "2i", 0.2673, 0.4516, 0.2479], ["C", "2i", 0.3658, 0.6578, 0.0949], ["C", "2i", 0.3736, 0.6192, 0.2489], ["C", "2i", 0.4826, 0.2448, 0.5879], ["O", "2i", 0.1276, 0.8823, 0.6221], ["O", "2i", 0.2534, 0.007, 0.0463], ["O", "2i", 0.5225, 0.1824, 0.8838], ["N", "2i", -0.0388, 0.8165, 0.1751], ["N", "2i", 0.1791, 0.3144, 0.2526], ["N", "2i", 0.2552, 0.6207, 0.6626], ["N", "2i", 0.3609, 0.1341, 0.4526], ["H", "2i", 0.1641, 0.7792, 0.6254], ["H", "2i", 0.2654, -0.0124, 0.6772], ["H", "2i", 0.3344, 0.9345, 0.0703], ["H", "2i", 0.3577, 0.1039, 0.0279]], "relaxed_in": "r²SCAN+rVV10", "starting_structure": "a calculated one from the Materials Cloud three-dimensional crystals database, as copied in the data set Massive Atomic Diversity"}, "ground_state": {"method": "r²SCAN+rVV10", "program": "dft", "energy_above_hull_meV_per_atom": 337, "band_gap_eV": 0.71, "magnetic_order": "ferromagnetic", "kind_of_order_is_decided_in_this_method": false}, "notes_on_the_results": {"notes": ["Both edges belong to the minority spin.", "The remaining notes are on the crystal's structure and ground state.", "The magnetic order is undecided, since the lowest states are too close to rank with confidence."]}, "run_times": {"this_property": ["HSE06 single point with band energies (38 atoms, 24 k-points, bands at 4 k-points, spin-polarised): 52 s on 16 vCPUs (AMD EPYC)."]}}